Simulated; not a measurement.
{"formula": "Ca6Ag5Bi", "space_group": "Immm", "property": "electric field gradients and quadrupole couplings", "method": {"name": "r²SCAN", "program": "dft", "known_error": "In our tests on 74 crystals, 83 quadrupole couplings of various elements lay typically 10% from the measured ones, and within 25% four times in five, though small ones can be far off."}, "notes": ["The gradients are for atoms at rest. Vzz is the tensor's principal value of largest size. A coupling is the size of eQVzz/h, for the isotope's tabulated quadrupole moment Q (Stone, IAEA, INDC(NDS)-0833, 2021, and for Bi arXiv:2503.19488). A site's number counts its element's sites in the structure's order. The gradients are calculated with harder PAW data than usual, which can change the gradients at elements other than Bi by about a tenth.", "Spin–orbit coupling is left out, which can move the gradients at and beside Bi. In our tests it moved some heavy elements' by next to nothing, and Bi's in Bi₂Se₃ by over half."], "caution": "Some of these results are doubtful; see the notes after them.", "values": {"sites": {"Ca1": {"Vzz_1e21_V_per_m2": -0.51, "asymmetry": 0.8, "isotope": "43Ca", "quadrupole_coupling_size_MHz": 0.5, "highest_NQR_line_MHz": 0.1}, "Ca2": {"Vzz_1e21_V_per_m2": 0.27, "asymmetry": 0.9, "isotope": "43Ca", "quadrupole_coupling_size_MHz": 0.264, "highest_NQR_line_MHz": 0.052}, "Ag1": {"Vzz_1e21_V_per_m2": 6.15, "asymmetry": 0.83}, "Ag2": {"Vzz_1e21_V_per_m2": 2.19, "asymmetry": 0.2}, "Ag3": {"Vzz_1e21_V_per_m2": -3.33, "asymmetry": 0.22}, "Bi": {"Vzz_1e21_V_per_m2": -6.01, "asymmetry": 0.52, "Vzz_axis": "along b", "isotope": "209Bi", "quadrupole_coupling_size_MHz": 61.3, "highest_NQR_line_MHz": 9.99}}}, "structure": {"cell": {"a": 5.205, "b": 7.529, "c": 15.896}, "sites": [["Ca", "4g", 0, 0.2423, 0], ["Ca", "8l", 0, 0.2526, 0.3315], ["Ag", "2b", 0, 0.5, 0.5], ["Ag", "4i", 0, 0, 0.1656], ["Ag", "4j", 0.5, 0, 0.3264], ["Bi", "2c", 0.5, 0.5, 0]], "relaxed_in": "r²SCAN", "starting_structure": "a calculated one from the Alexandria database"}, "ground_state": {"method": "r²SCAN", "program": "dft", "energy_above_hull_meV_per_atom": 53, "magnetic_order": "none"}, "notes_on_the_results": {"notes": ["At Bi, a coarser mesh of k-points changes the gradient by 7%.", "By Löwdin's projections, Bi's p orbital along the axis of Vzz holds 1.40 electrons, and the two across it 1.39 each on average. These counts move charge from anions to cations, so they compare only between sites with like neighbours, and to about 0.03 electron. In our tests an imbalance of under 0.2 electron followed the gradient poorly.", "At Ca1, Ca2, Ag1, Ag2 and Ag3, a coarser mesh of k-points may change the gradient by up to a quarter, or by 0.04 × 10²¹ V/m² where it is small.", "Where the asymmetry is near 1, Vzz's sign and axis say little."]}, "run_times": {"this_property": ["r²SCAN single point with electric field gradients, 2 runs (12 atoms, 800 eV cutoff): 34 s (320 k-points) and 51 s (576 k-points) on 16 vCPUs (AMD EPYC).", "r²SCAN single point (12 atoms, 320 k-points): 21 s on 16 vCPUs (AMD EPYC).", "Together these used 28 vCPU-minutes."]}}